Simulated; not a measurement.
{"formula": "Ba2AgScO4", "space_group": "P4/mmm", "property": "refractive index and optical absorption", "method": {"name": "r²SCAN by independent particles, moved to HSE06's gap, without excitons, local fields, phonons or spin–orbit coupling", "program": "dft", "known_error": "In our tests on 54 crystals with direct gaps over 1.2 eV, it missed the refractive index measured below the gap by 3% on average, while Abbe numbers were about a quarter too high, and absorption near the edge was often only half the measured."}, "notes": ["The onsets share the error of HSE06's gap. In our tests on 80 compounds of Cu or Ag, HSE06 missed the measured gap by 0.35 eV on average, and was usually too narrow.", "The remaining notes are on the crystal's structure and ground state.", "r²SCAN puts Cu's and Ag's filled d levels too high, so such a compound's gap is typically 0.8 to 1.5 eV too narrow, and can close."], "values": {"refractive_index_at_long_wavelengths": 2.07, "electronic_permittivity": 4.28, "refractive_index_at_589_nm": 2.15, "refractive_index_at_589_nm_by_polarisation": {"across c": 2.12, "along c": 2.2}, "birefringence_at_long_wavelengths": 0.066, "birefringence_at_589_nm": 0.083, "abbe_number": 18, "onset_of_direct_absorption_at_1_per_μm_eV": 3.42, "onset_above_band_gap_eV": 0.25, "onset_of_direct_absorption_at_10_per_μm_eV": 4.01, "direct_absorption_at_589_nm_per_μm": 0, "efficiency_of_an_ideal_solar_cell_0.5_μm_thick_by_direct_absorption_percent": 1.5}, "structure": {"cell": {"a": 4.122, "c": 8.411}, "sites": [["Ag", "1a", 0, 0, 0], ["Ba", "2h", 0.5, 0.5, 0.2794], ["Sc", "1b", 0, 0, 0.5], ["O", "2e", 0, 0.5, 0.5], ["O", "2g", 0, 0, 0.2394]], "relaxed_in": "r²SCAN", "starting_structure": "a calculated one, made by putting other elements into a structure from the Materials Project or the Crystallography Open Database and relaxing it with the learned potential PET-OMat"}, "ground_state": {"method": "r²SCAN", "program": "dft", "energy_above_hull_meV_per_atom": 0, "magnetic_order": "none"}, "notes_on_the_results": {"notes": ["Every transition is moved up by 0.84 eV, which makes the least direct gap 3.31 eV, as in HSE06. The band gap in HSE06 is 3.17 eV, and without phonons nothing is absorbed between the two.", "The transition across r²SCAN's least direct gap, at X, is weak: its Kane energy 2|p|²/m is 0.13 eV, as a mean over polarisations (0.00 across c and 0.38 along c). The first transition at that point whose mean Kane energy is 1 eV or more lies 1.57 eV higher.", "Some polarisation reaches 1 per μm at 3.32 eV, and at 3.72 eV all of them do, a spread of 0.40 eV. By axis, it is first reached at 3.72 eV across c and 3.32 eV along c.", "Up to 10 eV, the mean ε₂, smoothed, has peaks of 4.2 at 5.0 eV, 5.0 at 7.0 eV and 4.1 at 9.6 eV.", "Sunlight (AM1.5G) offers 1.2 mA/cm² above the band gap of 3.17 eV, of which a film 500 nm thick on a mirror, with no reflection at its front, absorbs 0.6 by direct transitions. With only the radiative loss of a perfect absorber with that gap, a film's efficiency would be 1.5%."]}, "run_times": {"this_property": ["HSE06 single point with band energies (8 atoms, 64 k-points, bands at 1 k-point): 13 s on 16 vCPUs (AMD EPYC).", "r²SCAN single point with independent-particle optics, 2 runs (8 atoms, 128 k-points): 9 s (1 k-point for the optics, 28 empty bands) and 77 s (44 empty bands) on 4 vCPUs (AMD EPYC).", "Together these used 9.2 vCPU-minutes."]}}